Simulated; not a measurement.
{"formula": "Zr3Rh2", "space_group": "P4/mmm", "property": "electric field gradients and quadrupole couplings", "method": {"name": "r²SCAN", "program": "dft", "known_error": "In our tests on 74 crystals, 83 quadrupole couplings of various elements lay typically 10% from the measured ones, and within 25% four times in five, though small ones can be far off."}, "notes": ["The gradients are for atoms at rest. Vzz is the tensor's principal value of largest size. A coupling is the size of eQVzz/h, for the isotope's tabulated quadrupole moment Q (Stone, IAEA, INDC(NDS)-0833, 2021). A site's number counts its element's sites in the structure's order."], "caution": "Some of these results are doubtful; see the notes after them.", "structure": {"cell": {"a": 3.329, "c": 16.867}, "sites": [["Zr", "1a", 0, 0, 0], ["Zr", "1d", 0.5, 0.5, 0.5], ["Zr", "2g", 0, 0, 0.1891], ["Zr", "2g", 0, 0, 0.3783], ["Rh", "2h", 0.5, 0.5, 0.0944], ["Rh", "2h", 0.5, 0.5, 0.2804]], "relaxed_in": "r²SCAN", "starting_structure": "a calculated one from the Alexandria database"}, "values": {"sites": {"Zr1": {"Vzz_1e21_V_per_m2": 2.08, "asymmetry": 0.0, "Vzz_axis": "along c", "isotope": "91Zr", "quadrupole_coupling_size_MHz": 8.86, "highest_NQR_line_MHz": 2.66}, "Zr2": {"Vzz_1e21_V_per_m2": 7.58, "asymmetry": 0.0, "Vzz_axis": "along c", "isotope": "91Zr", "quadrupole_coupling_size_MHz": 32.3, "highest_NQR_line_MHz": 9.68}, "Zr3": {"Vzz_1e21_V_per_m2": 2.43, "asymmetry": 0.0, "Vzz_axis": "along c", "isotope": "91Zr", "quadrupole_coupling_size_MHz": 10.3, "highest_NQR_line_MHz": 3.1}, "Zr4": {"Vzz_1e21_V_per_m2": 1.77, "asymmetry": 0.0, "Vzz_axis": "along c (towards a neighbouring Zr)", "isotope": "91Zr", "quadrupole_coupling_size_MHz": 7.53, "highest_NQR_line_MHz": 2.26}, "Rh1": {"Vzz_1e21_V_per_m2": -1.84, "asymmetry": 0.0}, "Rh2": {"Vzz_1e21_V_per_m2": -3.43, "asymmetry": 0.0}}}, "ground_state": {"method": "r²SCAN", "program": "dft", "energy_above_hull_meV_per_atom": 47, "magnetic_order": "none"}, "notes_on_the_results": {"notes": ["At Rh1 and Rh2, a coarser mesh of k-points may change the gradient by up to a quarter, or by 0.04 × 10²¹ V/m² where it is small."]}, "run_times": {"this_property": ["r²SCAN single point with electric field gradients, 2 runs (10 atoms): 10 s (1,024 k-points) and 22 s (2,166 k-points) on 16 vCPUs (AMD EPYC)."]}}